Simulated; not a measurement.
{"formula": "Na4Pt3TiO8", "space_group": "C2/m", "property": "point defect", "of": {"defect": "Ti vacancy"}, "method": {"name": "DD-RSH-CAM supercell at one k-point, with the atoms held where r²SCAN left them after a search in PBEsol, and corrected for its size", "program": "VASP 6.6.1, with our DFT code for the band gap and the permittivities, and pydefect 0.10.1 for the correction"}, "notes": ["Charges from +2 to −4 were calculated, in a supercell of 80 atoms whose images lie 10.5 Å apart. There, at one mean-value k-point, away from Γ, VASP relaxed 27 defect structures with PBEsol, and then, with r²SCAN, the best at each charge that the defect held. A relaxation stops, often at its first step in the second functional, once it is predicted to gain under 4 meV more in the first or 8 meV in the second, and that gain is counted. One that runs out of steps may have up to 50 meV left. The size correction (after Kumagai and Oba) uses a static permittivity of 10 to 25 by axis."], "caution": "Some of these results are doubtful; see the notes after them.", "structure": {"cell": {"a": 11.899, "b": 5.984, "c": 6.011, "beta": 114.91}, "sites": [["Na", "2a", 0, 0, 0], ["Na", "2b", 0, 0.5, 0], ["Na", "4f", 0.25, 0.25, 0.5], ["Pt", "2c", 0, 0, 0.5], ["Pt", "4e", 0.25, 0.25, 0], ["Ti", "2d", 0, 0.5, 0.5], ["O", "4i", 0.1839, 0, 0.7488], ["O", "4i", 0.3163, 0, 0.2503], ["O", "8j", 0.0395, 0.2603, 0.3245]], "relaxed_in": "r²SCAN", "starting_structure": "a calculated one from the Alexandria database"}, "values": {"stable_charges": null, "transition_levels": null}, "ground_state": {"method": "r²SCAN", "program": "our DFT code", "energy_above_hull_meV_per_atom": 88, "magnetic_order": "none"}, "notes_on_the_results": {"notes": ["VASP then ran DD-RSH-CAM on five of the defect's structures and on the perfect cell, with the atoms held. Those are the states that were stable in r²SCAN or might become so, and the hybrid hasn't tested any other charge. The valence-band top is the perfect cell's highest level, moved by r²SCAN's step from its k-point to the true top, and the gap of 3.2 eV is DD-RSH-CAM's by our DFT code. These values leave out spin–orbit coupling, which narrows the ground state's gap by 0.02 eV. DD-RSH-CAM's share of exact exchange falls from 100% at short range to 17% at long range, which is the inverse of the crystal's electronic permittivity, and is half way between at 0.4 Å. Where a band edge is made of d levels whose shell isn't full, DD-RSH-CAM's gap can be far too wide: by 1 to 3 eV in the monoxides from MnO to NiO (Liu et al., 2020, J. Phys.: Condens. Matter 32, 015502). In our tests it is 0.7 eV too wide in TiO₂, whose shell is empty, and in LiCoO₂, whose cobalt has no moment, it is 6.5 eV where HSE06 gives 4.2.", "Its levels in DD-RSH-CAM aren't settled, since not every run finished soundly.", "Counting from the valence-band top, the study from r²SCAN's energies, in HSE06's gap of 2.2 eV, has (0/−1) not settled; (−1/−3) at 1.26 eV; (−3/−4) at 1.84 eV. That puts (−1/−3) 0.91 eV and (−3/−4) 0.32 eV below HSE06's conduction-band bottom. Not all of that study's levels are settled.", "These further numbers aren't settled. By DD-RSH-CAM's own states, at −1, −3 and −4, (−1/−3) lies 1.58 eV above the valence-band top, and (−3/−4) lies 1.13 eV below the conduction-band bottom.", "The remaining notes are on the crystal's structure and ground state.", "In our tests on compounds of Rh, Ir, Pd, Pt or Au with oxygen or a halogen, so narrow a gap in r²SCAN was typically 45 to 65% narrower than HSE06's, which may itself be too wide."], "on_the_method": {"known_error": "This sort of defect wasn't checked systematically, but donors' levels deeper than 0.1 eV were 0.4 eV from measured ones on average, and anion vacancies' 0.2 eV."}}, "run_times": {"this_property": ["Our DFT code, r²SCAN DFPT permittivity and Born charges with their ground state (16 atoms, 120 k-points, further k-points of its own for the field's response): 64 s on 16 vCPUs (Intel Xeon).", "Our DFT code, RPA@r²SCAN dielectric matrix at one q-point with its ground state (16 atoms, 4 k-points, 810 empty bands, 150 eV screening cutoff): 30 s on 16 vCPUs (Intel Xeon).", "Our DFT code, DD-RSH-CAM single point (16 atoms, 100 k-points): 2.2 min on 16 vCPUs (Intel Xeon).", "Our DFT code, DD-RSH-CAM's screened stand-in single point with band energies (16 atoms, 100 k-points, bands at 1 k-point): 5.7 min on 16 vCPUs (Intel Xeon).", "Our DFT code, r²SCAN single point (16 atoms, 48 k-points): 20 s on 4 vCPUs (Intel Xeon).", "Our DFT code, HSE06 single point with band energies (16 atoms, 100 k-points, bands at 1 k-point): 60 s on 16 vCPUs (AMD EPYC).", "Our DFT code, r²SCAN single point with band energies (16 atoms, 5×5×5 k-mesh, bands at 4 k-points): 26 s on 4 vCPUs (Intel Xeon).", "Our DFT code, r²SCAN DFPT Γ-point phonons, permittivity and Born charges with their ground state (16 atoms, 120 k-points, further k-points of its own for the field's response): 77 s on 16 vCPUs (AMD EPYC).", "pydefect, finite-size charge corrections, 29 runs: 2 to 3 s each on 4 vCPUs, summing to 64 s.", "Its runs, timed or not, include those on the perfect crystal, and the semilocal search for the defect's structures."]}}